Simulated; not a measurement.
{"formula": "NpAuGa", "space_group": "P6_3/mmc", "property": "magnetic ground state among collinear orders", "method": {"name": "r²SCAN", "program": "dft", "known_error": "On compounds of Ce, Yb and the actinides in our tests, it told rightly whether a magnet has a net moment or is an antiferromagnet in 29 of 41, and gave moments to 30 of 43 that have no magnetic order."}, "notes": ["The moments are spins alone, and a site's is that within a sphere whose radius is about 0.4 of its atom's shortest bond.", "The values with spin–orbit coupling rest on a further run, with no atom moved and the spins started along c. All the others leave it out. A small change in an actinide's spin doesn't show that the coupling matters little.", "A partly filled 5f shell has several states in r²SCAN, and a calculation can end in one that is up to 0.1 eV per atom above the lowest, with another gap and another ranking of the magnetic orders. In our tests, r²SCAN's volumes for metals with moments on uranium, plutonium or americium ran from 6% too small to 15% too large.", "The moments on neptunium are the spins alone, without the orbital moment, which opposes the spin and is usually as large or larger. The real moments on neptunium, and their order, may be quite different, and in many such metals they vanish.", "The fillings of the 5f orbitals in these states weren't compared, so some of the difference between them may not be a coupling of the spins.", "DFT can miss strong correlation in the 5f bands of neptunium, so the real states at the Fermi level may be quite different.", "r²SCAN can give a metal moments that are too large, or that the real one lacks, and can choose the wrong order."], "caution": "Some of these results are doubtful; see the notes after them.", "structure": {"cell": {"a": 4.548, "c": 7.304}, "sites": [["Np", "2a", 0, 0, 0], ["Au", "2c", "1/3", "2/3", 0.25], ["Ga", "2d", "1/3", "2/3", 0.75]], "relaxed_in": "r²SCAN", "starting_structure": "a calculated one from the Open Quantum Materials Database"}, "values": {"magnetic_order": "antiferromagnetic", "kind_of_order_is_decided_in_this_method": true, "net_moment_μB_per_formula_unit": 0.0, "site_moments_μB": {"Np": [3.83, -3.83]}, "with_spin_orbit": {"sizes_of_spin_moments_μB": {"Np": 3.65}}, "without_it_on_the_same_k_points": {"sizes_of_spin_moments_μB": {"Np": 3.83}}, "list_of_orders": [{"order": "the ground state's order (spins opposed in none of the Np–Np pairs at 3.67 Å and 2/3 at 4.54 Å)", "energy_meV_per_magnetic_atom": -45}, {"order": "spins opposed in half of the Np–Np pairs at 3.67 Å and none at 4.54 Å", "energy_meV_per_magnetic_atom": -41}, {"order": "spins opposed in half of the Np–Np pairs at 3.67 Å and 2/3 at 4.54 Å", "energy_meV_per_magnetic_atom": -23}, {"order": "spins opposed in all of the Np–Np pairs at 3.67 Å and none at 4.54 Å", "energy_meV_per_magnetic_atom": -16.8}, {"order": "parallel spins", "energy_meV_per_magnetic_atom": 0}]}, "ground_state": {"method": "r²SCAN", "program": "dft", "energy_above_hull_meV_per_atom": 25}, "notes_on_the_results": {"notes": ["By their coarse meshes of k-points, the list's energies can be several meV off.", "The crystal's relaxation moved far from the starting structure.", "Spins are parallel out to 3.65 Å, and opposed in 2/3 of the Np–Np pairs at 4.55 Å and in 2/3 at 5.83 Å. The spins form alternating (100) layers, 3.9 Å apart.", "This is the lowest state found from 12 collinear starts. The list's distances and energies, per Np, are from rougher runs with fewer k-points, on one structure close to the final one. With the two compared states relaxed and with the full k-points, this state lies 40 meV per Np below parallel spins. The list leaves out further states, from +8.6 up.", "In its magnetic order, a distortion shifts atoms by up to 0.02 Å, which is averaged out in the structure that is given."]}}